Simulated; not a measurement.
{"formula": "V3Cr2Al2", "space_group": "R-3m", "property": "magnetic ground state among collinear orders", "method": {"name": "r²SCAN", "program": "dft", "known_error": "On metals of V to Ni other than oxides and halides in our tests, it told rightly whether a magnet has a net moment or is an antiferromagnet in 82 of 96, made strong magnets' net moments 14% too large on average, and gave moments to 13 of 22 that have no magnetic order. Its competing phases and elements may have used any of our builds. Put on one zero, their energies agreed within 0.13 meV per atom in nine of ten, but about one magnetic run in fifty ended in another state."}, "notes": ["The moments are spins alone, and a site's is that within a sphere whose radius is about 0.4 of its atom's shortest bond.", "A label such as V1 counts that element's sites, in the structure's order.", "The polarisation is averaged over about 0.1 eV.", "Moments that are too large can reverse the polarisation's sign, as they do in iron.", "r²SCAN puts the magnetic metals Cr, Fe and Co too low in energy beside many of their compounds, so one that has been made can seem unstable, most of all where that element is among its competing phases.", "In our tests r²SCAN made most magnetic metals' net moments too large, a few by over half. A weak moment can be several times too large, and even a large one may not be real."], "caution": "Some of these results are doubtful; see the notes after them.", "structure": {"cell": {"a": 4.264, "c": 18.303}, "sites": [["V", "3a", 0, 0, 0], ["V", "6c", 0, 0, 0.1496], ["Cr", "6c", 0, 0, 0.2836], ["Al", "6c", 0, 0, 0.4255]], "relaxed_in": "r²SCAN", "starting_structure": "a calculated one from the Alexandria database"}, "values": {"magnetic_order": "ferrimagnetic", "kind_of_order_is_decided_in_this_method": true, "net_moment_μB_per_formula_unit": 1.25, "magnetisation_T": 0.15, "site_moments_μB": {"V1": -1.4, "V2": -0.9, "Cr": 2.28}, "spin_polarisation_at_fermi_level_percent": 53, "list_of_orders": [{"order": "the ground state's order (spins opposed in all of the Cr–V2 pairs at 2.45 Å, none of the V2–V2 pairs at 2.54 Å and all of the Cr–V1 pairs at 2.63 Å)", "energy_meV_per_magnetic_atom": 0}, {"order": "spins opposed in all of the Cr–V2 pairs at 2.45 Å, all of the V2–V2 pairs at 2.54 Å and all of the Cr–V1 pairs at 2.63 Å", "energy_meV_per_magnetic_atom": 38}, {"order": "spins opposed in all of the Cr–V2 pairs at 2.45 Å, 2/3 of the V2–V2 pairs at 2.54 Å and 2/3 of the Cr–V1 pairs at 2.63 Å", "energy_meV_per_magnetic_atom": 61}]}, "ground_state": {"method": "r²SCAN", "program": "dft", "energy_above_hull_meV_per_atom": 53}, "notes_on_the_results": {"notes": ["By their coarse meshes of k-points, the list's energies can be several meV off.", "Spins are opposed in all of the Cr–V2 pairs at 2.45 Å and in none of the V2–V2 pairs at 2.54 Å.", "This is the lowest state found from 23 collinear starts. The list's distances and energies, per V or Cr atom, are from rougher runs with fewer k-points, on the structure relaxed from parallel spins. Some spins of a parallel start turned over by themselves, so there is no relaxed parallel state to compare with. The list leaves out further states, from +76 up."]}}